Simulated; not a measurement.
{"formula": "AlN", "space_group": "R3m", "property": "relaxed structure and formation energy", "method": {"name": "r²SCAN", "program": "dft", "known_error": "On compounds other than oxides and halides in our tests, it missed measured formation enthalpies by 0.06 eV per atom and volumes by 1.6% on average. Its competing phases and elements may have used one too. Put on one zero, their energies agreed within 0.13 meV per atom in nine of ten, but about one magnetic run in fifty ended in another state."}, "notes": ["A learned potential took the relaxation's first steps, and DFT finished it. No distortion of lower symmetry was looked for, except any that an order of spins or orbitals brings, so the crystal may be unstable against one.", "The hull is built from a list of measured and predicted phases of these elements, in the same method. Most of those were relaxed by a learned potential and then loosely by DFT, which in a few left the potential's cell as it was.", "A label such as Al1 counts that element's sites, in the structure's order.", "The formation energy is relative to fcc Al and N₂ molecules.", "The gap in r²SCAN is typically 20 to 30% too narrow, by our tests."], "values": {"formation_energy_eV_per_atom": -1.616, "energy_above_hull_meV_per_atom": 16, "cohesive_energy_eV_per_atom": 5.81, "band_gap_eV": 4.47, "gap_is_direct": false, "least_direct_gap_eV": 4.85, "density_g_per_cm3": 3.26, "volume_Å3_per_atom": 10.42, "magnetic_order": "none", "dimensions_of_bonding": 3, "is_polar": true, "nearest_neighbours_Å": {"Al–N": 1.89}, "neighbours": {"Al1, Al2, Al3, Al4 and Al5": "4 N at 1.89 to 1.90 Å [AlN₄ tetrahedron]", "N1, N2, N3, N4 and N5": "4 Al at 1.89 to 1.90 Å"}, "shortest_distances_of_other_pairs_Å": {"Al–Al": 3.07}, "lowest_mixture_of_other_formulas": [{"formula": "N2", "space_group": "Pa-3", "share_of_atoms": 0.5, "formation_energy_eV_per_atom": -0.016, "structure_is_from": "the Materials Project"}, {"formula": "Al", "share_of_atoms": 0.5}], "energy_above_that_mixture_meV_per_atom": -1608}, "measured": ["Measured on AlN (adamantine, P63mc): band gap 6.2 eV (300 K).", "Measured on AlN (hexagonal, P63mc): band gap 6.0 eV.", "Measured on AlN (phase not stated): band gap 6.28 eV (5 K, direct, optical absorption).", "Measured on AlN (wurtzite, P63mc): cohesive energy 5.835 eV per atom.", "Measured on AlN (P63mc): cohesive energy 5.76 eV per atom (heats of formation).", "Measured on AlN (P63mc): cohesive energy 267 kcal/mol.", "Measured on AlN (P63mc): density 3.3 g/cm³ (ceramic, AlN > 97%).", "Measured on AlN (P63mc): density 3.3 g/cm³ (ceramic, 99% purity).", "Measured on AlN (wurtzite, P63mc): density 3.26 g/cm³ (300 K).", "Measured on AlN (P63mc): formation enthalpy -318 kJ/mol (298 K, Kubaschewski thermochemical tables).", "Measured on AlN (P63mc): formation enthalpy -318 kJ/mol, or -1.648 eV/atom (298.15 K).", "Measured on AlN (F-43m): smallest direct gap 5.93 eV (film, spectroscopic ellipsometry).", "Measured on AlN (P63mc): volume 10.43 Å³/atom (diffraction)."], "structure": {"cell": {"a": 3.096, "c": 37.681}, "sites": [["Al", "3a", 0, 0, 0], ["Al", "3a", 0, 0, 0.1332], ["Al", "3a", 0, 0, 0.2664], ["Al", "3a", 0, 0, 0.5329], ["Al", "3a", 0, 0, 0.733], ["N", "3a", 0, 0, 0.0828], ["N", "3a", 0, 0, 0.216], ["N", "3a", 0, 0, 0.4828], ["N", "3a", 0, 0, 0.6829], ["N", "3a", 0, 0, 0.9496]], "relaxed_in": "r²SCAN", "before_relaxation": {"source": "a calculated one from the Open Quantum Materials Database", "space_group": "R3m", "cell": {"a": 3.1, "c": 37.736}, "sites": [["Al", "3a", 0, 0, 0], ["Al", "3a", 0, 0, 0.1333], ["Al", "3a", 0, 0, 0.2665], ["Al", "3a", 0, 0, 0.5329], ["Al", "3a", 0, 0, 0.733], ["N", "3a", 0, 0, 0.0828], ["N", "3a", 0, 0, 0.2161], ["N", "3a", 0, 0, 0.4828], ["N", "3a", 0, 0, 0.6829], ["N", "3a", 0, 0, 0.9496]]}}, "notes_on_the_results": {"notes": ["Through its 4 N, each Al shares corners with 12 Al (Al–N–Al 109 to 110°).", "The crystal lies 16 meV per atom above another structure of this formula, a measured one (COD 9008860) in space group P6_3mc. That structure has a formation energy of −1.631 eV per atom and 10.4 Å³ per atom, and is listed with 4 atoms in its primitive cell. On its own mesh of k-points, that structure's gap is 4.9 eV in r²SCAN.", "No moments survive from a start with parallel spins.", "The band gap is indirect, from Γ to the zone-boundary point k = (0, 0.5, 1). The least direct gap lies at Γ. Here k is in the reciprocal axes of the conventional cell."]}, "run_times": {"relaxation_and_ground_state": ["The learned potential PET-MAD, first guess at the structure, which DFT may not use (10 atoms): 17 s on 4 vCPUs (Intel Xeon).", "r²SCAN single point, 2 runs (10 atoms): 7 s (121 k-points, spin-polarised) and 8 s (361 k-points) on 4 vCPUs (AMD EPYC).", "r²SCAN relaxation (10 atoms, 121 k-points, 3 steps): 7 s on 4 vCPUs (AMD EPYC).", "r²SCAN single point with band energies, 2 runs (10 atoms, 121 k-points): 8 s (bands at 19 k-points) and 10 s (bands at 89 k-points) on 4 vCPUs (AMD EPYC).", "Together these used 3.8 vCPU-minutes."]}}